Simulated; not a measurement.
{"material": "amorphous Hf₅₅Ti₄₅ oxide", "nominal_atomic_percent": {"Hf": 18.33, "O": 66.67, "Ti": 15.0}, "how_its_cells_were_made": "The learned potential PET-MAD-S 1.6 cooled 6 melts of about 100 atoms (starting temperature 3800 to 4400 K) at 84 to 96 K/ps, with its pressure corrected to DFT's, to 45% of their starting temperature, and then to 300 K in a few ps. VASP, in r²SCAN+rVV10 without spin, then relaxed each glass's atoms and volume at 0 K. Springs kept the hot anions from pairing. So fast a quench leaves more disorder than a real glass has, and the composition may really crystallise or unmix.", "cell": "Number 6 of 6. One cell's values scatter about the glass's.", "atoms_in_the_cell": {"Hf": 19, "O": 68, "Ti": 15}, "structure": {"method": "A learned potential's quench, last relaxed in r²SCAN+rVV10 by our DFT code.", "cubic_cell_side_angstrom": 10.674, "positions_angstrom": {"Hf": [[8.37, 10.14, 8.56], [5.41, 6.83, 5.99], [0.24, 10.34, 10.49], [2.33, 7.19, 5.27], [9.01, 4.67, 8.63], [4.95, 9.99, 6.24], [8.58, 5.39, 1.42], [5.75, 0.51, 9.92], [5.31, 3.98, 1.31], [7.87, 8.16, 4.33], [6.86, 4.51, 4.07], [3.59, 2.0, 7.61], [2.56, 10.02, 3.05], [7.86, 1.72, 1.3], [5.03, 1.32, 3.79], [8.13, 1.16, 4.66], [10.38, 1.72, 7.23], [7.31, 8.54, 0.57], [7.05, 2.31, 7.43]], "O": [[3.98, 1.66, 9.55], [5.96, 2.19, 0.51], [1.24, 7.63, 6.94], [5.35, 6.24, 7.85], [4.15, 7.05, 4.25], [7.4, 3.01, 5.28], [7.06, 6.38, 4.88], [8.36, 0.74, 6.82], [3.26, 8.31, 2.08], [5.07, 4.95, 10.32], [0.13, 3.81, 4.58], [9.77, 1.43, 0.48], [8.81, 7.86, 2.39], [7.05, 4.05, 8.67], [10.54, 6.0, 1.44], [0.22, 3.51, 8.69], [2.59, 5.16, 5.85], [8.38, 6.21, 7.56], [1.5, 9.57, 9.06], [1.84, 9.14, 4.88], [10.16, 1.44, 5.18], [3.87, 2.24, 5.39], [1.79, 10.56, 1.16], [5.26, 7.72, 0.59], [0.02, 5.32, 6.56], [7.52, 1.34, 9.24], [0.57, 8.24, 0.64], [0.53, 10.43, 6.6], [7.39, 3.7, 1.95], [9.26, 8.77, 7.49], [0.42, 9.35, 3.03], [2.6, 7.15, 10.03], [8.95, 9.91, 4.5], [0.63, 3.14, 1.79], [1.47, 1.65, 10.18], [3.67, 5.51, 1.93], [3.42, 3.02, 1.04], [6.21, 0.67, 5.35], [8.83, 5.2, 3.54], [6.18, 5.7, 2.36], [7.01, 10.57, 0.89], [9.51, 7.27, 5.25], [3.83, 0.79, 2.23], [6.44, 8.63, 5.82], [0.93, 6.59, 3.82], [10.52, 6.29, 9.01], [1.46, 4.69, 0.03], [3.11, 4.11, 8.28], [4.04, 10.12, 10.55], [5.21, 4.88, 5.29], [6.67, 9.31, 9.39], [3.83, 8.19, 6.54], [8.95, 3.14, 7.31], [1.37, 0.87, 3.82], [5.2, 3.14, 7.38], [5.09, 3.36, 3.36], [1.64, 2.53, 6.86], [6.87, 1.2, 3.03], [10.12, 0.56, 8.79], [6.36, 8.33, 2.83], [5.54, 0.62, 7.79], [9.09, 9.4, 10.38], [9.24, 1.9, 2.97], [2.38, 3.66, 3.49], [9.2, 4.07, 10.64], [4.14, 10.23, 4.4], [7.88, 6.65, 0.13], [3.17, 0.05, 7.1]], "Ti": [[0.29, 2.41, 3.5], [0.19, 2.93, 10.64], [0.19, 10.3, 4.74], [4.97, 7.15, 2.51], [3.61, 8.36, 0.26], [9.86, 7.14, 7.19], [1.87, 9.38, 7.35], [10.64, 7.73, 2.3], [0.92, 6.47, 10.43], [3.65, 3.92, 4.76], [3.04, 1.17, 0.46], [2.34, 4.31, 1.71], [10.28, 5.53, 4.69], [5.22, 4.66, 8.6], [1.55, 4.29, 7.41]]}}, "density": {"method": "The volume that VASP's r²SCAN+rVV10 gave after the learned potential's quench.", "known_error": "It was 4% from the measured density (root mean square) in 45 oxide glasses and dense films.", "g_per_cm3": 7.1}, "thermal_conductivity": {"method": "Calculated by the harmonic theory of Allen and Feldman, in r²SCAN+rVV10 without spin, by our plane-wave PAW DFT code. That relaxed the cell's atoms again at its volume, to 0.003 eV/Å, and found its force constants by perturbation theory, at 500 eV and Γ. They were interpolated to 4×4×4 wavevectors, with the long-ranged forces of the Born charges. A mode's diffusivity sums its couplings to the others by the heat flux, and we gave that sum's delta function a Gaussian's standard deviation of 1.2 meV, which is four spacings of the lower half of the modes. The modes have Bose–Einstein statistics, and the structure is frozen at every temperature. Anharmonicity, the long free paths of sound waves, any electrons' heat and a film's interfaces are left out.", "known_error": "It usually reads low, and it failed its check on films. For about 55 bulk oxide glasses at room temperature, it gave a median 0.8 of the measured value, and 0.65 to 1.1 for eight in ten. About a quarter of those were measured as diffusivities, which we multiplied by our own heat capacities. For 19 oxide and nitride films the median was 0.8 too, but that range was 0.5 to 1.6, and it predicted the changes between one laboratory's films no better than assuming none. In–Zn and In–Ga–Zn oxides read 0.45 to 0.75, and no oxide of Hf or Zr could be checked. Other temperatures are nearly unchecked, and the cold values can be much lower still, as Si₃N₄'s was at 100 K.", "at_300_k_w_per_m_k": 0.837, "along_x_y_and_z_at_300_k_w_per_m_k": [0.856, 0.826, 0.829], "by_temperature_w_per_m_k": {"100 K": 0.372, "150 K": 0.54, "200 K": 0.67, "250 K": 0.767, "300 K": 0.837, "400 K": 0.927, "500 K": 0.978, "600 K": 1.01}}, "dielectric_response": {"method": "Perturbation theory in r²SCAN+rVV10 by our DFT code, on a shifted 2×2×2 mesh, with the ions' part from the harmonic modes at Γ. One soft mode can dominate that part in a cell.", "known_error": "These weren't themselves checked against measurements. In 356 oxide cells both constants were a median 2% above those of a method in VASP, whose static constant erred by about 25% against measured oxides. That one was 1.6 to 1.8 times too high for five of nine films with much La or Zr, and only 0.4 to 0.6 of the four highest measured constants, those of Nb₂O₅, SrTa₂O₆, LaLuO₃ and a bismuth borate.", "electronic_dielectric_constant": 4.82, "static_dielectric_constant": 22.0, "mean_born_charges_e": {"Hf": 5.21, "O": -2.55, "Ti": 4.94}}, "run_times": ["r²SCAN+rVV10 relaxation, perturbation theory with a field and Allen–Feldman sums in our DFT code (102 atoms): 792 s on 16 vCPUs (AMD EPYC)."]}